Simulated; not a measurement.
{"material": "amorphous SiO₂/largely crystalline HfO₂ with an oxide layer of Ge, at 10.9×10¹⁴ cations/cm²", "family": "thinner and thicker dipole layers between amorphous silica and largely crystalline hafnia", "design": {"dopant": "Ge", "codopant": null, "share": 50, "cations": 12}, "added_cations_1e14_per_cm2": {"Ge": 10.88}, "method": "Learned potentials made this structure. NEP89 quenched the two films, and PET-MAD relaxed them, and then, with every mass set to 25 u, melted the middle of the stack at 5000 K, held it at 3200 K for 4.5 ps, cooled it to 1400 K in 9 ps and then to 100 K, and relaxed it. r²SCAN at 500 eV (PAW, Γ point, dipole correction) then relaxed it for up to 12 steps, towards 0.12 eV/Å. Atoms tagged 0 stayed where the potentials put them, and those tagged 2 moved as one body. The undoped stacks' and crystalline oxides' values were calculated beforehand in the DFT code, with the same PAW files. A threshold shift is the vacuum step of a blank, which is the same stack with a layer of HfO₂, less this stack's. The blank's layer has as many cations as this one. What HSE06 adds to the blank is taken from a blank with eight. No cell was tested for whether bonds still join the silica to the hafnia.", "check_against_measurements": "At this dose the method failed its check. With La, Al and Y, mean shifts from the blank were 0.37 V off, where predicting no shift gives 0.29, though the three came out in the measured order. From the stack with no layer, which wasn't the check's zero, they were 0.20 V off. The measured values were interpolated or scaled from other doses, and the other elements and quantities are unchecked at this one. No measured shift was compared for Ge.", "limits": "There is no silicon channel, gate metal or fixed charge, and the layer was put at the interface by hand. The potentials have no explicit long-range electrostatics. PET-MAD's energies favour large dipoles more than r²SCAN's do, so it probably exaggerates differences between layers. The slab's free faces can set its gap. The melt's height is fixed by an assumed volume for each oxide, which the added thickness mostly repeats.", "note": "This is one small glass. Its step scatters from glass to glass by 0.6 to 1.2 V, depending on the layer, so only the mean of many is a prediction. A state's shares are as the DFT code divides it among the atoms, and another division would give other shares.", "zero_of_the_shifts": "The blank only adds HfO₂ to HfO₂, which should shift nothing, yet its vacuum step lies 0.41 ± 0.05 V from that of the stack with no layer, for an unknown cause. So the zero of these shifts is unsure by about that much, and those from the blank were mostly more negative than the measured ones. This layer's mean shift is negative from the blank and positive from the stack with no layer, so the calculation doesn't show which way it moves a threshold.", "threshold_shift_of_all_cells_V": {"mean": -0.323, "standard_error": 0.074, "cells": 127, "mean_from_the_stack_with_no_layer": 0.088}, "r2SCAN": {"vacuum_step_hafnia_less_silica_eV": -1.076, "slab_gap_eV": 3.586, "highest_filled_state_shares": {"Si": 0.0, "O": 0.96, "Hf": 0.04, "Ge": 0.0}, "lowest_empty_state_shares": {"Si": 0.03, "O": 0.6, "Hf": 0.06, "Ge": 0.31}, "threshold_shift_V": -0.448, "largest_force_left_eV_per_angstrom": 0.094, "dopants": {"Ge": {"effective_coordination_number": 4.07, "oxygen_bond_angstrom": 1.769, "share_of_its_oxygens_on_Si": 0.18, "share_of_its_oxygens_on_Hf": 0.61}}, "Si_O_Si_bridges": 44, "oxygens_on_one_Si": 8, "O_O_bonds": 0}, "structure_from_the_learned_potentials": {"cell_angstrom": [10.5, 10.5, 30.0], "elements": "Si O O O O O O O O O Si Si O Si O O O O O Si O O Si Si Si O O Si O O O O O Si Si Si Si O O O Si O Si O O Si O Si O O O O O O O Si Si O O Si O Si Si O O Si O O O O O Si Hf Hf O Hf Hf O O O Hf O Hf O O O O O O O O O O O Hf Hf O O O O O O O O O O O Hf O O O Hf O Hf Hf O Hf O O Hf O Hf Hf O O Hf O O Hf O O Hf Hf O Hf O O O Hf O Hf O O Hf O O Ge O O Ge O O Ge O O O O O O Ge O O O O O O Ge Ge O O O Ge O Ge Ge Ge Ge O Ge O", "tags": "010010000000111110100001100110100011110101010110101010110010011000011110111212122212222222211122112221121221121212111212122211122111212111121221111111111111111111111111111111111111", "positions_angstrom": [[1.001, 0.464, 6.05], [0.649, 9.356, 9.823], [0.733, 9.462, 5.424], [10.414, 1.648, 5.709], [2.728, 7.905, 10.741], [9.079, 9.995, 8.388], [3.467, 5.588, 7.262], [7.79, 6.24, 5.062], [2.524, 7.428, 5.437], [0.857, 7.606, 7.375], [3.625, 1.691, 6.514], [9.263, 5.832, 5.645], [8.797, 2.422, 12.718], [3.794, 9.102, 11.148], [6.359, 1.76, 12.084], [6.75, 4.275, 12.033], [7.176, 6.709, 11.459], [1.061, 4.887, 7.612], [0.848, 2.319, 12.329], [0.24, 6.236, 8.005], [2.949, 3.075, 7.001], [9.174, 3.035, 7.742], [0.988, 7.881, 5.773], [7.716, 5.228, 11.137], [3.722, 2.956, 10.225], [4.939, 6.402, 5.114], [7.831, 2.153, 5.684], [10.216, 2.057, 13.452], [0.121, 6.336, 9.626], [4.55, 7.909, 7.194], [4.949, 2.102, 9.627], [6.599, 3.22, 7.742], [0.977, 0.293, 7.656], [2.572, 4.368, 7.875], [7.916, 1.721, 11.53], [0.032, 0.028, 8.938], [0.183, 5.361, 10.943], [7.304, 8.976, 10.206], [10.41, 6.859, 5.052], [5.146, 8.437, 11.787], [3.802, 6.824, 6.229], [7.948, 2.355, 10.031], [9.294, 2.764, 6.118], [7.762, 4.801, 9.547], [5.089, 1.95, 5.846], [6.292, 7.851, 10.776], [3.182, 4.208, 9.362], [7.906, 3.385, 8.719], [2.449, 1.982, 10.348], [3.947, 0.714, 7.747], [3.333, 9.218, 16.188], [9.305, 6.053, 7.269], [0.002, 1.37, 9.869], [6.349, 5.993, 7.224], [0.58, 3.908, 10.333], [5.645, 3.175, 12.423], [7.565, 9.588, 8.718], [6.233, 4.165, 5.287], [8.56, 0.233, 11.476], [6.339, 5.727, 5.617], [6.504, 0.295, 8.492], [4.98, 0.624, 8.96], [0.932, 2.378, 10.722], [2.498, 0.951, 5.602], [7.126, 8.416, 7.699], [6.422, 2.822, 6.155], [9.533, 4.225, 5.393], [9.24, 5.2, 11.659], [5.56, 7.177, 9.492], [4.267, 3.473, 11.653], [4.405, 10.003, 9.956], [5.906, 7.376, 7.929], [1.938, 3.136, 20.74], [8.864, 3.763, 20.329], [8.491, 1.897, 20.341], [8.856, 7.046, 24.519], [5.446, 10.34, 20.281], [1.852, 8.301, 22.934], [7.043, 10.248, 18.842], [1.855, 0.326, 23.129], [3.605, 9.713, 23.418], [5.354, 8.301, 22.936], [9.637, 7.602, 21.03], [0.108, 5.897, 24.942], [3.605, 3.09, 24.89], [8.855, 5.574, 23.133], [0.105, 8.336, 24.891], [5.353, 3.05, 22.933], [7.101, 3.089, 24.889], [7.104, 8.339, 24.894], [3.606, 0.65, 24.943], [2.875, 2.252, 19.057], [6.954, 4.212, 21.222], [8.553, 8.388, 19.717], [3.605, 4.461, 23.418], [0.105, 9.711, 23.421], [10.044, 0.02, 18.477], [5.361, 1.772, 20.345], [0.106, 3.088, 24.887], [7.104, 0.649, 24.948], [1.855, 3.051, 22.933], [7.063, 9.937, 21.333], [0.202, 3.942, 21.261], [3.606, 5.899, 24.945], [3.626, 9.869, 21.216], [8.854, 8.301, 22.936], [5.357, 0.325, 23.129], [10.242, 3.851, 16.497], [1.741, 3.126, 16.861], [5.354, 5.575, 23.13], [2.536, 7.275, 18.032], [7.104, 9.712, 23.423], [7.932, 4.374, 18.697], [1.856, 7.046, 24.516], [7.065, 8.312, 18.134], [8.593, 6.82, 14.974], [3.491, 3.652, 17.719], [8.854, 0.325, 23.134], [2.279, 10.019, 18.68], [5.356, 1.796, 24.517], [2.1, 4.665, 19.254], [8.855, 1.797, 24.518], [5.354, 7.046, 24.519], [7.103, 5.9, 24.943], [3.741, 3.989, 21.311], [1.173, 1.471, 18.147], [7.906, 9.296, 13.767], [0.106, 0.649, 24.944], [1.856, 1.798, 24.516], [5.168, 4.251, 19.087], [10.279, 9.666, 21.318], [1.733, 9.817, 20.596], [7.103, 4.462, 23.418], [1.106, 1.264, 20.368], [0.106, 4.462, 23.417], [0.951, 0.364, 16.391], [4.869, 9.016, 18.689], [10.174, 2.895, 18.278], [8.674, 0.017, 20.074], [1.858, 5.576, 23.126], [1.053, 6.265, 18.909], [3.601, 8.34, 24.888], [8.854, 3.05, 22.934], [2.066, 9.828, 14.858], [10.367, 0.4, 13.689], [3.306, 0.867, 14.44], [9.923, 9.828, 16.8], [10.443, 5.858, 17.216], [6.695, 6.241, 17.102], [1.333, 8.853, 11.328], [9.085, 8.225, 17.21], [4.532, 2.266, 16.688], [7.256, 10.015, 15.26], [3.32, 5.488, 13.617], [10.439, 2.829, 14.808], [8.347, 4.233, 15.902], [8.648, 0.271, 16.032], [10.354, 8.562, 12.27], [6.194, 0.819, 14.779], [6.528, 5.358, 18.692], [1.024, 7.852, 20.206], [4.056, 5.0, 16.326], [5.094, 3.231, 14.047], [1.2, 5.972, 12.032], [6.492, 8.863, 16.269], [6.422, 6.884, 19.475], [1.811, 6.41, 13.624], [5.377, 3.419, 20.871], [2.627, 9.99, 11.971], [0.346, 8.659, 15.622], [2.174, 8.111, 13.731], [7.442, 5.664, 15.586], [6.116, 5.704, 14.432], [4.556, 4.99, 14.704], [3.332, 8.806, 17.87], [10.07, 7.07, 15.884], [9.245, 9.82, 12.805], [0.684, 5.955, 14.886], [4.701, 1.622, 15.112], [9.814, 5.902, 20.056]]}, "structure_after_r2SCAN": {"cell_angstrom": [10.5, 10.5, 30.0], "elements": "Si O O O O O O O O O Si Si O Si O O O O O Si O O Si Si Si O O Si O O O O O Si Si Si Si O O O Si O Si O O Si O Si O O O O O O O Si Si O O Si O Si Si O O Si O O O O O Si Hf Hf O Hf Hf O O O Hf O Hf O O O O O O O O O O O Hf Hf O O O O O O O O O O O Hf O O O Hf O Hf Hf O Hf O O Hf O Hf Hf O O Hf O O Hf O O Hf Hf O Hf O O O Hf O Hf O O Hf O O Ge O O Ge O O Ge O O O O O O Ge O O O O O O Ge Ge O O O Ge O Ge Ge Ge Ge O Ge O", "tags": "010010000000111110100001100110100011110101010110101010110010011000011110111212122212222222211122112221121221121212111212122211122111212111121221111111111111111111111111111111111111", "positions_angstrom": [[1.001, 0.464, 6.05], [0.668, 9.315, 9.789], [0.733, 9.462, 5.424], [10.414, 1.648, 5.709], [2.794, 7.867, 10.612], [9.079, 9.995, 8.388], [3.467, 5.588, 7.262], [7.79, 6.24, 5.062], [2.524, 7.428, 5.437], [0.857, 7.606, 7.375], [3.625, 1.691, 6.514], [9.263, 5.832, 5.645], [8.901, 2.295, 12.665], [3.831, 9.057, 11.113], [6.447, 1.643, 12.002], [6.832, 4.169, 11.97], [7.196, 6.656, 11.455], [1.061, 4.887, 7.612], [0.953, 2.268, 12.279], [0.24, 6.236, 8.005], [2.949, 3.075, 7.001], [9.174, 3.035, 7.742], [0.988, 7.881, 5.773], [7.772, 5.191, 11.133], [3.758, 2.951, 10.192], [4.939, 6.402, 5.114], [7.831, 2.153, 5.684], [10.325, 1.887, 13.369], [0.138, 6.318, 9.624], [4.55, 7.909, 7.194], [4.988, 2.12, 9.575], [6.599, 3.22, 7.742], [0.977, 0.293, 7.656], [2.572, 4.368, 7.875], [8.009, 1.633, 11.466], [0.04, -0.004, 8.93], [0.227, 5.294, 10.902], [7.312, 8.938, 10.193], [10.41, 6.859, 5.052], [5.168, 8.398, 11.776], [3.802, 6.824, 6.229], [7.995, 2.326, 9.996], [9.294, 2.764, 6.118], [7.802, 4.797, 9.538], [5.089, 1.95, 5.846], [6.316, 7.805, 10.775], [3.197, 4.217, 9.361], [7.906, 3.385, 8.719], [2.498, 1.957, 10.275], [3.947, 0.714, 7.747], [3.535, 9.008, 15.988], [9.305, 6.053, 7.269], [0.032, 1.327, 9.862], [6.349, 5.993, 7.224], [0.573, 3.842, 10.268], [5.738, 3.056, 12.341], [7.565, 9.588, 8.718], [6.233, 4.165, 5.287], [8.643, 0.142, 11.372], [6.339, 5.727, 5.617], [6.504, 0.295, 8.492], [4.986, 0.628, 8.953], [0.985, 2.335, 10.674], [2.498, 0.951, 5.602], [7.126, 8.416, 7.699], [6.422, 2.822, 6.155], [9.533, 4.225, 5.393], [9.299, 5.174, 11.654], [5.572, 7.152, 9.489], [4.339, 3.397, 11.626], [4.434, 10.021, 9.973], [5.906, 7.376, 7.929], [2.172, 2.844, 20.572], [9.125, 3.453, 20.159], [8.698, 1.604, 20.168], [9.103, 6.756, 24.334], [5.687, 10.038, 20.107], [2.099, 8.01, 22.75], [7.284, 9.949, 18.673], [2.102, 0.035, 22.944], [3.852, 9.422, 23.233], [5.602, 8.01, 22.752], [9.89, 7.317, 20.852], [0.355, 5.606, 24.758], [3.852, 2.799, 24.705], [9.102, 5.283, 22.948], [0.352, 8.046, 24.706], [5.6, 2.759, 22.748], [7.348, 2.798, 24.704], [7.351, 8.048, 24.709], [3.853, 0.359, 24.758], [3.107, 1.968, 18.883], [7.198, 3.918, 21.04], [8.796, 8.087, 19.543], [3.852, 4.171, 23.233], [0.352, 9.42, 23.236], [10.268, -0.253, 18.29], [5.61, 1.466, 20.181], [0.352, 2.797, 24.703], [7.351, 0.358, 24.763], [2.102, 2.76, 22.748], [7.31, 9.649, 21.153], [0.446, 3.639, 21.096], [3.853, 5.608, 24.761], [3.87, 9.581, 21.04], [9.101, 8.01, 22.752], [5.604, 0.034, 22.944], [10.415, 3.6, 16.428], [1.944, 2.888, 16.728], [5.601, 5.285, 22.945], [2.752, 7.015, 17.798], [7.351, 9.421, 23.238], [8.204, 4.128, 18.539], [2.103, 6.755, 24.332], [7.286, 8.017, 17.983], [8.806, 6.572, 14.815], [3.696, 3.42, 17.599], [9.101, 0.034, 22.949], [2.514, 9.741, 18.499], [5.602, 1.506, 24.332], [2.348, 4.402, 19.108], [9.102, 1.506, 24.333], [5.601, 6.756, 24.334], [7.35, 5.609, 24.758], [3.984, 3.676, 21.128], [1.412, 1.196, 17.972], [8.005, 9.08, 13.599], [0.352, 0.358, 24.759], [2.103, 1.507, 24.332], [5.422, 3.956, 18.93], [10.516, 9.379, 21.135], [1.981, 9.534, 20.422], [7.35, 4.171, 23.233], [1.342, 0.966, 20.185], [0.353, 4.171, 23.233], [1.155, 0.132, 16.193], [5.09, 8.725, 18.5], [10.409, 2.628, 18.202], [8.916, -0.271, 19.904], [2.105, 5.285, 22.942], [1.312, 6.006, 18.743], [3.848, 8.049, 24.704], [9.101, 2.76, 22.75], [2.27, 9.634, 14.665], [10.478, 0.229, 13.5], [3.506, 0.689, 14.279], [10.14, 9.577, 16.611], [10.66, 5.612, 17.078], [6.918, 5.968, 16.968], [1.383, 8.736, 11.246], [9.308, 7.964, 17.032], [4.74, 2.034, 16.565], [7.416, 9.761, 15.134], [3.529, 5.326, 13.508], [10.589, 2.553, 14.768], [8.552, 3.995, 15.755], [8.842, -0.0, 15.859], [10.416, 8.373, 12.159], [6.384, 0.598, 14.668], [6.776, 5.076, 18.558], [1.273, 7.587, 20.01], [4.234, 4.8, 16.234], [5.241, 3.052, 13.969], [1.346, 5.811, 11.927], [6.688, 8.577, 16.123], [6.651, 6.602, 19.344], [2.009, 6.214, 13.503], [5.626, 3.112, 20.707], [2.635, 9.886, 11.962], [0.56, 8.42, 15.447], [2.351, 7.909, 13.552], [7.654, 5.424, 15.436], [6.298, 5.497, 14.327], [4.735, 4.806, 14.618], [3.56, 8.543, 17.657], [10.275, 6.83, 15.742], [9.325, 9.663, 12.66], [0.901, 5.727, 14.758], [4.895, 1.404, 14.99], [10.102, 5.613, 19.906]]}, "run_times": ["melt and quench of 2 cells with the learned potential PET-MAD, 64 runs (180 atoms): 3,212 to 9,440 s each on 4 vCPUs (AMD EPYC, Intel Xeon).", "r²SCAN relaxation, 128 runs (180 atoms): 86 to 940 s each on 16 vCPUs (AMD EPYC, Intel Xeon).", "HSE06 single point, 4 runs (180 atoms): 495 to 1,134 s each on 16 vCPUs (AMD EPYC)."]}